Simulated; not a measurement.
{"material": "amorphous Al₀.₇Zr₀.₃O₁N₀.₄₃ on GaN", "family": "amorphous insulators on GaN and silicon carbide", "design": {"channel": "GaN", "host": "Al", "guest": "Zr", "share": 0.3, "nitrogen": 0.3}, "what": "one periodic stack of amorphous Al₀.₇Zr₀.₃O₁N₀.₄₃ and GaN(0001), with two interfaces", "formula": "Al37Ga120Zr16H18N145O59", "method": "Quenched from the melt with the learned potential PET-MAD, and partly relaxed in r²SCAN with the channel's inner planes held. The barriers use this stack's line-up, HSE06 edges for the channel, and dielectric-dependent PBE0 edges for the vibrating glass. The channel is two mirrored halves, whose backs are capped with hydrogen and face each other across a gap.", "check_against_measurements": {"summary": "Barriers for holes were compared with 18 photoemission values from three groups, mostly of simple oxides on GaN. A change of insulator within one group's values was 0.63 eV off, against 1.03 eV for predicting no change, but among the metal oxides alone it was hardly better than predicting no change. Barriers for electrons failed the same check (1.6 eV off, no better than no change), and oxynitrides, the interface's own dipole and the other properties are unchecked.", "properties": {"barrier for holes": {"bar": "missed, with an error in a change of 0.63 eV, where 0.5 was allowed and predicting no change gives 1.03", "least_change_taken_as_resolved": "0.65 eV"}}, "failed": {"barrier for electrons": "an error in a change of 1.63 eV, against a bar of 0.50 and 1.60 for predicting no change"}}, "known_limit": "Against 12 measured cases on GaN and SiC, ten of this method's conduction edges were within about 0.8 eV, as often high as low. MgO's was about 3 eV too low, and that of an oxide of Al and Ti 1.5 eV too high. So a change in the barrier for electrons between insulators was no better than predicting none.", "caveats": ["By our own rule, a cell is partly crystallised if its cations' strongest Bragg peak is over half a perfect crystal's. Glassy ones have 0.15 to 0.4 of it, and some lie between.", "The hybrid's gaps of these glasses can miss those of real films by about 2 eV either way. Silica's is 9.9 eV against a measured 8.9 (Afanas'ev and Stesmans, 2000), and MgO's barriers on GaN are 2.3 eV for holes and 0.1 for electrons, against a measured 1.2 and 2.8 (Supardan and colleagues, 2019)."], "against_photoemission": "This very pair wasn't compared. In the check's Al₂O₃ on GaN, the insulator's conduction edge over the channel's valence edge is 0.13 eV above the median of 3 series of measurements (whose values span 0.8 eV), and the barrier for holes is within 0.1 eV of the median of 2 series of measurements (whose values span 0.8 eV). Nitrogen moves the valence edge, and this design may miss by another amount.", "quench_ps": 13.8, "partly_crystallised": false, "strongest_bragg_peak_of_the_cations": 0.249, "barriers_ev": {"electrons": 1.418, "holes": 0.425}, "r2scan_gap_at_one_k_point_ev": 1.886, "largest_force_left_ev_angstrom": 0.094, "structure_from_learned_potential": {"lattice_angstrom": [[9.567, 5.524, 0.0], [-9.567, 5.524, 0.0], [0.0, 0.0, 46.116]], "sites_fractional": [["Ga", 0.0001, 0.5042, 0.6088], ["Ga", 0.1779, 0.8451, 0.6073], ["Ga", 0.0075, 0.0072, 0.6063], ["Ga", 0.1777, 0.3464, 0.6065], ["Ga", 0.3384, 0.6764, 0.6097], ["Ga", 0.3423, 0.1814, 0.6078], ["Ga", 0.5112, 0.5117, 0.6097], ["Ga", 0.6747, 0.8457, 0.6105], ["Ga", 0.5165, 0.0252, 0.6073], ["Ga", 0.6627, 0.3107, 0.6107], ["Ga", 0.8387, 0.669, 0.6096], ["Ga", 0.8451, 0.1713, 0.606], ["N", 0.1697, 0.6724, 0.5959], ["N", 0.3415, 0.0129, 0.5939], ["N", 0.1735, 0.1767, 0.5937], ["N", 0.3443, 0.5138, 0.5942], ["N", 0.5039, 0.8443, 0.5965], ["N", 0.5113, 0.3423, 0.5955], ["N", 0.6766, 0.6786, 0.5955], ["N", 0.8412, 0.0037, 0.5933], ["N", 0.6861, 0.1725, 0.5896], ["N", 0.8284, 0.4956, 0.5967], ["N", 0.0063, 0.8366, 0.595], ["N", 0.0088, 0.343, 0.594], ["Ga", 0.1672, 0.6669, 0.5524], ["Ga", 0.3348, 0.002, 0.5518], ["Ga", 0.1677, 0.168, 0.5515], ["Ga", 0.3354, 0.5023, 0.552], ["Ga", 0.501, 0.835, 0.553], ["Ga", 0.5023, 0.3349, 0.5527], ["Ga", 0.668, 0.6685, 0.5529], ["Ga", 0.8333, 0.0001, 0.5515], ["Ga", 0.6686, 0.1678, 0.5497], ["Ga", 0.8315, 0.4982, 0.5532], ["Ga", 0.0001, 0.833, 0.5521], ["Ga", 0.0004, 0.3343, 0.5518], ["N", 0.0, 0.5, 0.5382], ["N", 0.1667, 0.8333, 0.5382], ["N", 0.0, 0.0, 0.5382], ["N", 0.1667, 0.3333, 0.5382], ["N", 0.3333, 0.6667, 0.5382], ["N", 0.3333, 0.1667, 0.5382], ["N", 0.5, 0.5, 0.5382], ["N", 0.6667, 0.8333, 0.5382], ["N", 0.5, 0.0, 0.5382], ["N", 0.6667, 0.3333, 0.5382], ["N", 0.8333, 0.6667, 0.5382], ["N", 0.8333, 0.1667, 0.5382], ["Ga", 0.0, 0.5, 0.4958], ["Ga", 0.1667, 0.8333, 0.4958], ["Ga", 0.0, 0.0, 0.4958], ["Ga", 0.1667, 0.3333, 0.4958], ["Ga", 0.3333, 0.6667, 0.4958], ["Ga", 0.3333, 0.1667, 0.4958], ["Ga", 0.5, 0.5, 0.4958], ["Ga", 0.6667, 0.8333, 0.4958], ["Ga", 0.5, 0.0, 0.4958], ["Ga", 0.6667, 0.3333, 0.4958], ["Ga", 0.8333, 0.6667, 0.4958], ["Ga", 0.8333, 0.1667, 0.4958], ["N", 0.1667, 0.6667, 0.4819], ["N", 0.3333, 1.0, 0.4819], ["N", 0.1667, 0.1667, 0.4819], ["N", 0.3333, 0.5, 0.4819], ["N", 0.5, 0.8333, 0.4819], ["N", 0.5, 0.3333, 0.4819], ["N", 0.6667, 0.6667, 0.4819], ["N", 0.8333, 1.0, 0.4819], ["N", 0.6667, 0.1667, 0.4819], ["N", 0.8333, 0.5, 0.4819], ["N", 0.0, 0.8333, 0.4819], ["N", 1.0, 0.3333, 0.4819], ["Ga", 0.1667, 0.6667, 0.4395], ["Ga", 0.3333, 1.0, 0.4395], ["Ga", 0.1667, 0.1667, 0.4395], ["Ga", 0.3333, 0.5, 0.4395], ["Ga", 0.5, 0.8333, 0.4395], ["Ga", 0.5, 0.3333, 0.4395], ["Ga", 0.6667, 0.6667, 0.4395], ["Ga", 0.8333, 1.0, 0.4395], ["Ga", 0.6667, 0.1667, 0.4395], ["Ga", 0.8333, 0.5, 0.4395], ["Ga", 0.0, 0.8333, 0.4395], ["Ga", 1.0, 0.3333, 0.4395], ["N", 0.0, 0.5, 0.4256], ["N", 0.1667, 0.8333, 0.4256], ["N", 0.0, 0.0, 0.4256], ["N", 0.1667, 0.3333, 0.4256], ["N", 0.3333, 0.6667, 0.4256], ["N", 0.3333, 0.1667, 0.4256], ["N", 0.5, 0.5, 0.4256], ["N", 0.6667, 0.8333, 0.4256], ["N", 0.5, 0.0, 0.4256], ["N", 0.6667, 0.3333, 0.4256], ["N", 0.8333, 0.6667, 0.4256], ["N", 0.8333, 0.1667, 0.4256], ["Ga", 0.0, 0.5, 0.3831], ["Ga", 0.1667, 0.8333, 0.3831], ["Ga", 0.0, 0.0, 0.3831], ["Ga", 0.1667, 0.3333, 0.3831], ["Ga", 0.3333, 0.6667, 0.3831], ["Ga", 0.3333, 0.1667, 0.3831], ["Ga", 0.5, 0.5, 0.3831], ["Ga", 0.6667, 0.8333, 0.3831], ["Ga", 0.5, 0.0, 0.3831], ["Ga", 0.6667, 0.3333, 0.3831], ["Ga", 0.8333, 0.6667, 0.3831], ["Ga", 0.8333, 0.1667, 0.3831], ["N", 0.1667, 0.6667, 0.3693], ["N", 0.3333, 1.0, 0.3693], ["N", 0.1667, 0.1667, 0.3693], ["N", 0.3333, 0.5, 0.3693], ["N", 0.5, 0.8333, 0.3693], ["N", 0.5, 0.3333, 0.3693], ["N", 0.6667, 0.6667, 0.3693], ["N", 0.8333, 1.0, 0.3693], ["N", 0.6667, 0.1667, 0.3693], ["N", 0.8333, 0.5, 0.3693], ["N", 0.0, 0.8333, 0.3693], ["N", 1.0, 0.3333, 0.3693], ["H", 0.3333, 1.0, 0.3471], ["H", 0.1667, 0.1667, 0.3471], ["H", 0.3333, 0.5, 0.3471], ["H", 0.5, 0.8333, 0.3471], ["H", 0.6667, 0.6667, 0.3471], ["H", 0.6667, 0.1667, 0.3471], ["H", 0.8333, 0.5, 0.3471], ["H", 0.0, 0.8333, 0.3471], ["H", 1.0, 0.3333, 0.3471], ["Ga", 0.9933, 0.4926, 0.9988], ["Ga", 0.1623, 0.827, 0.0003], ["Ga", 0.993, 0.9903, 0.0004], ["Ga", 0.1594, 0.3276, 0.0007], ["Ga", 0.3276, 0.6597, 0.9992], ["Ga", 0.3277, 0.1642, 0.9981], ["Ga", 0.4909, 0.4916, 0.9977], ["Ga", 0.6622, 0.8271, 0.0017], ["Ga", 0.4957, 0.0001, 0.998], ["Ga", 0.6577, 0.3246, 0.0052], ["Ga", 0.8263, 0.6563, 0.0029], ["Ga", 0.8278, 0.1555, 0.9991], ["N", 0.1613, 0.6594, 0.0135], ["N", 0.328, 0.9966, 0.0129], ["N", 0.1591, 0.1597, 0.0132], ["N", 0.3271, 0.494, 0.0136], ["N", 0.4941, 0.8297, 0.0125], ["N", 0.4906, 0.3297, 0.015], ["N", 0.6601, 0.6587, 0.0136], ["N", 0.829, 0.9916, 0.0147], ["N", 0.664, 0.1586, 0.0148], ["N", 0.8303, 0.494, 0.0151], ["N", 0.9943, 0.8247, 0.0143], ["N", 0.9931, 0.3268, 0.0137], ["Ga", 0.1661, 0.6655, 0.0559], ["Ga", 0.3333, 0.0002, 0.0556], ["Ga", 0.1663, 0.1659, 0.0559], ["Ga", 0.333, 0.4994, 0.0559], ["Ga", 0.4987, 0.8333, 0.0557], ["Ga", 0.4976, 0.3332, 0.0566], ["Ga", 0.6652, 0.6652, 0.0564], ["Ga", 0.8333, 0.9996, 0.0566], ["Ga", 0.6667, 0.1644, 0.0567], ["Ga", 0.8342, 0.4996, 0.0572], ["Ga", 1.0, 0.8328, 0.0566], ["Ga", 0.999, 0.3325, 0.056], ["N", 0.0, 0.5, 0.0702], ["N", 0.1667, 0.8333, 0.0702], ["N", 0.0, 0.0, 0.0702], ["N", 0.1667, 0.3333, 0.0702], ["N", 0.3333, 0.6667, 0.0702], ["N", 0.3333, 0.1667, 0.0702], ["N", 0.5, 0.5, 0.0702], ["N", 0.6667, 0.8333, 0.0702], ["N", 0.5, 0.0, 0.0702], ["N", 0.6667, 0.3333, 0.0702], ["N", 0.8333, 0.6667, 0.0702], ["N", 0.8333, 0.1667, 0.0702], ["Ga", 0.0, 0.5, 0.1126], ["Ga", 0.1667, 0.8333, 0.1126], ["Ga", 0.0, 0.0, 0.1126], ["Ga", 0.1667, 0.3333, 0.1126], ["Ga", 0.3333, 0.6667, 0.1126], ["Ga", 0.3333, 0.1667, 0.1126], ["Ga", 0.5, 0.5, 0.1126], ["Ga", 0.6667, 0.8333, 0.1126], ["Ga", 0.5, 0.0, 0.1126], ["Ga", 0.6667, 0.3333, 0.1126], ["Ga", 0.8333, 0.6667, 0.1126], ["Ga", 0.8333, 0.1667, 0.1126], ["N", 0.1667, 0.6667, 0.1265], ["N", 0.3333, 1.0, 0.1265], ["N", 0.1667, 0.1667, 0.1265], ["N", 0.3333, 0.5, 0.1265], ["N", 0.5, 0.8333, 0.1265], ["N", 0.5, 0.3333, 0.1265], ["N", 0.6667, 0.6667, 0.1265], ["N", 0.8333, 1.0, 0.1265], ["N", 0.6667, 0.1667, 0.1265], ["N", 0.8333, 0.5, 0.1265], ["N", 0.0, 0.8333, 0.1265], ["N", 1.0, 0.3333, 0.1265], ["Ga", 0.1667, 0.6667, 0.169], ["Ga", 0.3333, 1.0, 0.169], ["Ga", 0.1667, 0.1667, 0.169], ["Ga", 0.3333, 0.5, 0.169], ["Ga", 0.5, 0.8333, 0.169], ["Ga", 0.5, 0.3333, 0.169], ["Ga", 0.6667, 0.6667, 0.169], ["Ga", 0.8333, 1.0, 0.169], ["Ga", 0.6667, 0.1667, 0.169], ["Ga", 0.8333, 0.5, 0.169], ["Ga", 0.0, 0.8333, 0.169], ["Ga", 1.0, 0.3333, 0.169], ["N", 0.0, 0.5, 0.1828], ["N", 0.1667, 0.8333, 0.1828], ["N", 0.0, 0.0, 0.1828], ["N", 0.1667, 0.3333, 0.1828], ["N", 0.3333, 0.6667, 0.1828], ["N", 0.3333, 0.1667, 0.1828], ["N", 0.5, 0.5, 0.1828], ["N", 0.6667, 0.8333, 0.1828], ["N", 0.5, 0.0, 0.1828], ["N", 0.6667, 0.3333, 0.1828], ["N", 0.8333, 0.6667, 0.1828], ["N", 0.8333, 0.1667, 0.1828], ["Ga", 0.0, 0.5, 0.2253], ["Ga", 0.1667, 0.8333, 0.2253], ["Ga", 0.0, 0.0, 0.2253], ["Ga", 0.1667, 0.3333, 0.2253], ["Ga", 0.3333, 0.6667, 0.2253], ["Ga", 0.3333, 0.1667, 0.2253], ["Ga", 0.5, 0.5, 0.2253], ["Ga", 0.6667, 0.8333, 0.2253], ["Ga", 0.5, 0.0, 0.2253], ["Ga", 0.6667, 0.3333, 0.2253], ["Ga", 0.8333, 0.6667, 0.2253], ["Ga", 0.8333, 0.1667, 0.2253], ["N", 0.1667, 0.6667, 0.2392], ["N", 0.3333, 1.0, 0.2392], ["N", 0.1667, 0.1667, 0.2392], ["N", 0.3333, 0.5, 0.2392], ["N", 0.5, 0.8333, 0.2392], ["N", 0.5, 0.3333, 0.2392], ["N", 0.6667, 0.6667, 0.2392], ["N", 0.8333, 1.0, 0.2392], ["N", 0.6667, 0.1667, 0.2392], ["N", 0.8333, 0.5, 0.2392], ["N", 0.0, 0.8333, 0.2392], ["N", 1.0, 0.3333, 0.2392], ["H", 0.3333, 1.0, 0.2613], ["H", 0.1667, 0.1667, 0.2613], ["H", 0.3333, 0.5, 0.2613], ["H", 0.5, 0.8333, 0.2613], ["H", 0.6667, 0.6667, 0.2613], ["H", 0.6667, 0.1667, 0.2613], ["H", 0.8333, 0.5, 0.2613], ["H", 0.0, 0.8333, 0.2613], ["H", 1.0, 0.3333, 0.2613], ["N", 0.3849, 0.7333, 0.7964], ["N", 0.7326, 0.2887, 0.7429], ["Al", 0.7981, 0.4528, 0.9467], ["N", 0.1027, 0.0546, 0.8064], ["Zr", 0.5805, 0.6175, 0.8609], ["Al", 0.0547, 0.3189, 0.8193], ["O", 0.6296, 0.8192, 0.8595], ["O", 0.0322, 0.3249, 0.6972], ["N", 0.4017, 0.2377, 0.8013], ["O", 0.5607, 0.9596, 0.8978], ["Al", 0.3396, 0.5237, 0.6644], ["Al", 0.9098, 0.9957, 0.7906], ["Al", 0.6972, 0.7204, 0.7941], ["O", 0.4827, 0.2564, 0.6948], ["O", 0.8195, 0.6319, 0.9583], ["Al", 0.3826, 0.5463, 0.7984], ["O", 0.2415, 0.2488, 0.8592], ["Zr", 0.1492, 0.6462, 0.9317], ["Zr", 0.3989, 0.7463, 0.885], ["Al", 0.7034, 0.9879, 0.8754], ["N", 0.1271, 0.9289, 0.8688], ["Al", 0.9802, 0.7896, 0.9444], ["O", 0.6849, 0.356, 0.9158], ["Al", 0.2977, 0.6601, 0.7604], ["Al", 0.0316, 0.9793, 0.7248], ["Al", 0.9086, 0.3099, 0.8747], ["O", 0.8786, 0.695, 0.8525], ["Al", 0.6513, 0.3607, 0.7147], ["N", 0.6904, 0.5391, 0.6987], ["O", 0.3786, 0.5589, 0.8598], ["O", 0.8789, 0.8194, 0.8011], ["N", 0.4055, 0.0718, 0.7449], ["Zr", 0.4922, 0.1834, 0.9368], ["Al", 0.2491, 0.2248, 0.8206], ["O", 0.98, 0.9455, 0.9608], ["O", 0.1164, 0.5879, 0.7578], ["Zr", 0.8901, 0.525, 0.8277], ["O", 0.3197, 0.1965, 0.6482], ["Al", 0.5545, 0.3988, 0.8168], ["O", 0.6075, 0.7419, 0.7119], ["N", 0.7636, 0.0759, 0.7012], ["O", 0.112, 0.1219, 0.9142], ["O", 0.8514, 0.671, 0.6506], ["Al", 0.2962, 0.9376, 0.8801], ["N", 0.2329, 0.5627, 0.9038], ["O", 0.3057, 0.7847, 0.7358], ["Zr", 0.2354, 0.0455, 0.7737], ["Zr", 0.8961, 0.5666, 0.6836], ["Al", 0.3373, 0.1508, 0.7182], ["O", 0.2116, 0.8845, 0.6478], ["Zr", 0.1813, 0.345, 0.7314], ["O", 0.8913, 0.985, 0.7513], ["Zr", 0.7102, 0.7138, 0.6766], ["Al", 0.4511, 0.9461, 0.7286], ["Al", 0.564, 0.9054, 0.7856], ["O", 0.9849, 0.3122, 0.7483], ["Al", 0.7437, 0.9252, 0.7252], ["O", 0.3113, 0.3844, 0.9114], ["Al", 0.8788, 0.017, 0.6675], ["N", 0.8804, 0.9018, 0.6975], ["N", 0.8425, 0.1341, 0.958], ["O", 0.1026, 0.6783, 0.8326], ["Al", 0.8569, 0.2564, 0.7169], ["N", 0.9687, 0.4687, 0.9568], ["O", 0.2857, 0.8224, 0.9073], ["O", 0.7013, 0.8812, 0.7953], ["O", 0.23, 0.3772, 0.8092], ["O", 0.686, 0.5882, 0.8965], ["Zr", 0.6528, 0.6599, 0.9367], ["N", 0.3521, 0.525, 0.757], ["O", 0.027, 0.0189, 0.6468], ["O", 0.4326, 0.9212, 0.6891], ["N", 0.5141, 0.0322, 0.957], ["O", 0.9286, 0.6268, 0.7884], ["O", 0.1421, 0.3211, 0.9588], ["O", 0.0716, 0.3544, 0.8573], ["N", 0.0704, 0.8611, 0.7482], ["O", 0.9919, 0.6751, 0.9128], ["Al", 0.7819, 0.1847, 0.8165], ["N", 0.6973, 0.8871, 0.6508], ["O", 0.7987, 0.3614, 0.6918], ["Al", 0.8964, 0.7105, 0.759], ["O", 0.775, 0.1506, 0.8558], ["O", 0.8082, 0.0061, 0.9054], ["O", 0.6194, 0.0806, 0.7982], ["N", 0.3474, 0.4297, 0.6987], ["N", 0.9319, 0.375, 0.8097], ["O", 0.5831, 0.9249, 0.747], ["N", 0.5534, 0.5727, 0.8133], ["Al", 0.0154, 0.3467, 0.6605], ["Zr", 0.6568, 0.9866, 0.9391], ["Al", 0.9661, 0.775, 0.8856], ["O", 0.9037, 0.8389, 0.9142], ["Al", 0.9751, 0.3078, 0.9456], ["O", 0.3049, 0.6409, 0.9587], ["O", 0.3618, 0.8643, 0.8531], ["O", 0.5865, 0.4225, 0.855], ["Zr", 0.0537, 0.854, 0.8249], ["N", 0.5907, 0.1533, 0.6408], ["O", 0.9573, 0.3035, 0.9089], ["Al", 0.1831, 0.0268, 0.6603], ["O", 0.7165, 0.6696, 0.7588], ["O", 0.1161, 0.7, 0.6938], ["N", 0.3358, 0.1892, 0.9575], ["O", 0.5428, 0.3751, 0.745], ["Zr", 0.6261, 0.0275, 0.6677], ["O", 0.3234, 0.6778, 0.6533], ["N", 0.7043, 0.3873, 0.8023], ["Al", 0.2307, 0.4135, 0.8791], ["Al", 0.9393, 0.0094, 0.9278], ["Al", 0.1169, 0.7243, 0.7335], ["Al", 0.2692, 0.7916, 0.6722], ["Zr", 0.9094, 0.4367, 0.7664], ["O", 0.2371, 0.9007, 0.8024], ["O", 0.1272, 0.7947, 0.9606], ["O", 0.512, 0.685, 0.9115], ["Zr", 0.5725, 0.2325, 0.7737], ["O", 0.8912, 0.1759, 0.6469], ["O", 0.3656, 0.11, 0.8954], ["O", 0.8404, 0.4246, 0.8681], ["O", 0.6504, 0.334, 0.9661], ["O", 0.6696, 0.8298, 0.9601], ["Al", 0.2771, 0.7819, 0.8198], ["N", 0.487, 0.5207, 0.9572], ["O", 0.9833, 0.483, 0.6493], ["Zr", 0.5317, 0.5452, 0.7316], ["O", 0.1912, 0.0234, 0.6972], ["N", 0.4986, 0.5223, 0.6501], ["O", 0.9182, 0.5966, 0.7318], ["O", 0.9173, 0.1412, 0.8094], ["Al", 0.2081, 0.1129, 0.8837], ["Al", 0.2357, 0.2536, 0.9387], ["Al", 0.3569, 0.5452, 0.9334], ["O", 0.1823, 0.3926, 0.646], ["Al", 0.4323, 0.3545, 0.6717], ["Al", 0.7013, 0.4424, 0.8836], ["N", 0.1932, 0.1681, 0.7396]]}, "structure_after_r2scan": {"lattice_angstrom": [[9.567, 5.524, 0.0], [-9.567, 5.524, 0.0], [0.0, 0.0, 46.116]], "sites_fractional": [["Ga", 0.9994, 0.5038, 0.609], ["Ga", 0.1771, 0.8444, 0.6074], ["Ga", 0.0064, 0.0068, 0.6065], ["Ga", 0.1764, 0.3457, 0.6066], ["Ga", 0.3372, 0.6754, 0.6098], ["Ga", 0.3411, 0.1803, 0.6079], ["Ga", 0.51, 0.5109, 0.61], ["Ga", 0.6739, 0.8455, 0.6109], ["Ga", 0.5158, 0.0244, 0.6076], ["Ga", 0.662, 0.3103, 0.611], ["Ga", 0.8382, 0.6688, 0.6099], ["Ga", 0.8436, 0.1707, 0.6065], ["N", 0.1691, 0.6721, 0.596], ["N", 0.341, 0.0123, 0.594], ["N", 0.1727, 0.1764, 0.5938], ["N", 0.3431, 0.5132, 0.5943], ["N", 0.5028, 0.8435, 0.5966], ["N", 0.5103, 0.3412, 0.5956], ["N", 0.676, 0.678, 0.5958], ["N", 0.8406, 0.0039, 0.5935], ["N", 0.6849, 0.172, 0.5897], ["N", 0.8284, 0.4958, 0.5968], ["N", 0.0058, 0.8366, 0.5951], ["N", 0.0075, 0.3424, 0.5941], ["Ga", 0.1671, 0.6669, 0.5526], ["Ga", 0.3347, 0.0021, 0.5519], ["Ga", 0.1676, 0.1681, 0.5517], ["Ga", 0.3353, 0.5023, 0.5522], ["Ga", 0.5008, 0.835, 0.5532], ["Ga", 0.5023, 0.3349, 0.5529], ["Ga", 0.6681, 0.6686, 0.5532], ["Ga", 0.8333, 0.0002, 0.5518], ["Ga", 0.6688, 0.1678, 0.5498], ["Ga", 0.8313, 0.4982, 0.5534], ["Ga", 0.0, 0.833, 0.5523], ["Ga", 0.0002, 0.3342, 0.5519], ["N", 0.0, 0.5, 0.5382], ["N", 0.1667, 0.8333, 0.5382], ["N", 0.0, 0.0, 0.5382], ["N", 0.1667, 0.3333, 0.5382], ["N", 0.3333, 0.6667, 0.5382], ["N", 0.3333, 0.1667, 0.5382], ["N", 0.5, 0.5, 0.5382], ["N", 0.6667, 0.8333, 0.5382], ["N", 0.5, 0.0, 0.5382], ["N", 0.6667, 0.3333, 0.5382], ["N", 0.8333, 0.6667, 0.5382], ["N", 0.8333, 0.1667, 0.5382], ["Ga", 0.0, 0.5, 0.4958], ["Ga", 0.1667, 0.8333, 0.4958], ["Ga", 0.0, 0.0, 0.4958], ["Ga", 0.1667, 0.3333, 0.4958], ["Ga", 0.3333, 0.6667, 0.4958], ["Ga", 0.3333, 0.1667, 0.4958], ["Ga", 0.5, 0.5, 0.4958], ["Ga", 0.6667, 0.8333, 0.4958], ["Ga", 0.5, 0.0, 0.4958], ["Ga", 0.6667, 0.3333, 0.4958], ["Ga", 0.8333, 0.6667, 0.4958], ["Ga", 0.8333, 0.1667, 0.4958], ["N", 0.1667, 0.6667, 0.4819], ["N", 0.3333, 1.0, 0.4819], ["N", 0.1667, 0.1667, 0.4819], ["N", 0.3333, 0.5, 0.4819], ["N", 0.5, 0.8333, 0.4819], ["N", 0.5, 0.3333, 0.4819], ["N", 0.6667, 0.6667, 0.4819], ["N", 0.8333, 1.0, 0.4819], ["N", 0.6667, 0.1667, 0.4819], ["N", 0.8333, 0.5, 0.4819], ["N", 0.0, 0.8333, 0.4819], ["N", 1.0, 0.3333, 0.4819], ["Ga", 0.1667, 0.6667, 0.4395], ["Ga", 0.3333, 1.0, 0.4395], ["Ga", 0.1667, 0.1667, 0.4395], ["Ga", 0.3333, 0.5, 0.4395], ["Ga", 0.5, 0.8333, 0.4395], ["Ga", 0.5, 0.3333, 0.4395], ["Ga", 0.6667, 0.6667, 0.4395], ["Ga", 0.8333, 1.0, 0.4395], ["Ga", 0.6667, 0.1667, 0.4395], ["Ga", 0.8333, 0.5, 0.4395], ["Ga", 0.0, 0.8333, 0.4395], ["Ga", 1.0, 0.3333, 0.4395], ["N", 0.0, 0.5, 0.4256], ["N", 0.1667, 0.8333, 0.4256], ["N", 0.0, 0.0, 0.4256], ["N", 0.1667, 0.3333, 0.4256], ["N", 0.3333, 0.6667, 0.4256], ["N", 0.3333, 0.1667, 0.4256], ["N", 0.5, 0.5, 0.4256], ["N", 0.6667, 0.8333, 0.4256], ["N", 0.5, 0.0, 0.4256], ["N", 0.6667, 0.3333, 0.4256], ["N", 0.8333, 0.6667, 0.4256], ["N", 0.8333, 0.1667, 0.4256], ["Ga", 0.0, 0.5, 0.3831], ["Ga", 0.1667, 0.8333, 0.3831], ["Ga", 0.0, 0.0, 0.3831], ["Ga", 0.1667, 0.3333, 0.3831], ["Ga", 0.3333, 0.6667, 0.3831], ["Ga", 0.3333, 0.1667, 0.3831], ["Ga", 0.5, 0.5, 0.3831], ["Ga", 0.6667, 0.8333, 0.3831], ["Ga", 0.5, 0.0, 0.3831], ["Ga", 0.6667, 0.3333, 0.3831], ["Ga", 0.8333, 0.6667, 0.3831], ["Ga", 0.8333, 0.1667, 0.3831], ["N", 0.1667, 0.6667, 0.3693], ["N", 0.3333, 1.0, 0.3693], ["N", 0.1667, 0.1667, 0.3693], ["N", 0.3333, 0.5, 0.3693], ["N", 0.5, 0.8333, 0.3693], ["N", 0.5, 0.3333, 0.3693], ["N", 0.6667, 0.6667, 0.3693], ["N", 0.8333, 1.0, 0.3693], ["N", 0.6667, 0.1667, 0.3693], ["N", 0.8333, 0.5, 0.3693], ["N", 0.0, 0.8333, 0.3693], ["N", 1.0, 0.3333, 0.3693], ["H", 0.3333, 1.0, 0.3471], ["H", 0.1667, 0.1667, 0.3471], ["H", 0.3333, 0.5, 0.3471], ["H", 0.5, 0.8333, 0.3471], ["H", 0.6667, 0.6667, 0.3471], ["H", 0.6667, 0.1667, 0.3471], ["H", 0.8333, 0.5, 0.3471], ["H", 0.0, 0.8333, 0.3471], ["H", 1.0, 0.3333, 0.3471], ["Ga", 0.9925, 0.4915, 0.9986], ["Ga", 0.1612, 0.8259, 0.9999], ["Ga", 0.9917, 0.9888, 0.9999], ["Ga", 0.1582, 0.3258, 0.0006], ["Ga", 0.3259, 0.6579, 0.9992], ["Ga", 0.3271, 0.1632, 0.998], ["Ga", 0.4898, 0.4909, 0.9978], ["Ga", 0.6622, 0.8269, 0.0017], ["Ga", 0.4949, 0.9992, 0.9981], ["Ga", 0.6568, 0.3236, 0.005], ["Ga", 0.8258, 0.6554, 0.0026], ["Ga", 0.8262, 0.1551, 0.9994], ["N", 0.1604, 0.6588, 0.0134], ["N", 0.3268, 0.9953, 0.0129], ["N", 0.158, 0.1582, 0.0131], ["N", 0.3257, 0.4926, 0.0137], ["N", 0.4933, 0.8281, 0.0125], ["N", 0.4901, 0.3288, 0.015], ["N", 0.66, 0.6583, 0.0136], ["N", 0.829, 0.9912, 0.0148], ["N", 0.6626, 0.1581, 0.0151], ["N", 0.8293, 0.4932, 0.015], ["N", 0.9935, 0.8239, 0.0142], ["N", 0.9929, 0.3262, 0.0138], ["Ga", 0.1659, 0.6654, 0.0558], ["Ga", 0.333, 0.0, 0.0555], ["Ga", 0.1661, 0.1657, 0.0557], ["Ga", 0.3326, 0.4992, 0.0559], ["Ga", 0.4985, 0.8332, 0.0556], ["Ga", 0.4975, 0.3332, 0.0565], ["Ga", 0.6653, 0.6652, 0.0563], ["Ga", 0.8335, 0.9996, 0.0565], ["Ga", 0.6665, 0.1645, 0.0567], ["Ga", 0.8341, 0.4995, 0.057], ["Ga", 0.9998, 0.8327, 0.0565], ["Ga", 0.999, 0.3326, 0.0559], ["N", 0.0, 0.5, 0.0702], ["N", 0.1667, 0.8333, 0.0702], ["N", 0.0, 0.0, 0.0702], ["N", 0.1667, 0.3333, 0.0702], ["N", 0.3333, 0.6667, 0.0702], ["N", 0.3333, 0.1667, 0.0702], ["N", 0.5, 0.5, 0.0702], ["N", 0.6667, 0.8333, 0.0702], ["N", 0.5, 0.0, 0.0702], ["N", 0.6667, 0.3333, 0.0702], ["N", 0.8333, 0.6667, 0.0702], ["N", 0.8333, 0.1667, 0.0702], ["Ga", 0.0, 0.5, 0.1126], ["Ga", 0.1667, 0.8333, 0.1126], ["Ga", 0.0, 0.0, 0.1126], ["Ga", 0.1667, 0.3333, 0.1126], ["Ga", 0.3333, 0.6667, 0.1126], ["Ga", 0.3333, 0.1667, 0.1126], ["Ga", 0.5, 0.5, 0.1126], ["Ga", 0.6667, 0.8333, 0.1126], ["Ga", 0.5, 0.0, 0.1126], ["Ga", 0.6667, 0.3333, 0.1126], ["Ga", 0.8333, 0.6667, 0.1126], ["Ga", 0.8333, 0.1667, 0.1126], ["N", 0.1667, 0.6667, 0.1265], ["N", 0.3333, 1.0, 0.1265], ["N", 0.1667, 0.1667, 0.1265], ["N", 0.3333, 0.5, 0.1265], ["N", 0.5, 0.8333, 0.1265], ["N", 0.5, 0.3333, 0.1265], ["N", 0.6667, 0.6667, 0.1265], ["N", 0.8333, 1.0, 0.1265], ["N", 0.6667, 0.1667, 0.1265], ["N", 0.8333, 0.5, 0.1265], ["N", 0.0, 0.8333, 0.1265], ["N", 1.0, 0.3333, 0.1265], ["Ga", 0.1667, 0.6667, 0.169], ["Ga", 0.3333, 1.0, 0.169], ["Ga", 0.1667, 0.1667, 0.169], ["Ga", 0.3333, 0.5, 0.169], ["Ga", 0.5, 0.8333, 0.169], ["Ga", 0.5, 0.3333, 0.169], ["Ga", 0.6667, 0.6667, 0.169], ["Ga", 0.8333, 1.0, 0.169], ["Ga", 0.6667, 0.1667, 0.169], ["Ga", 0.8333, 0.5, 0.169], ["Ga", 0.0, 0.8333, 0.169], ["Ga", 1.0, 0.3333, 0.169], ["N", 0.0, 0.5, 0.1828], ["N", 0.1667, 0.8333, 0.1828], ["N", 0.0, 0.0, 0.1828], ["N", 0.1667, 0.3333, 0.1828], ["N", 0.3333, 0.6667, 0.1828], ["N", 0.3333, 0.1667, 0.1828], ["N", 0.5, 0.5, 0.1828], ["N", 0.6667, 0.8333, 0.1828], ["N", 0.5, 0.0, 0.1828], ["N", 0.6667, 0.3333, 0.1828], ["N", 0.8333, 0.6667, 0.1828], ["N", 0.8333, 0.1667, 0.1828], ["Ga", 0.0, 0.5, 0.2253], ["Ga", 0.1667, 0.8333, 0.2253], ["Ga", 0.0, 0.0, 0.2253], ["Ga", 0.1667, 0.3333, 0.2253], ["Ga", 0.3333, 0.6667, 0.2253], ["Ga", 0.3333, 0.1667, 0.2253], ["Ga", 0.5, 0.5, 0.2253], ["Ga", 0.6667, 0.8333, 0.2253], ["Ga", 0.5, 0.0, 0.2253], ["Ga", 0.6667, 0.3333, 0.2253], ["Ga", 0.8333, 0.6667, 0.2253], ["Ga", 0.8333, 0.1667, 0.2253], ["N", 0.1667, 0.6667, 0.2392], ["N", 0.3333, 1.0, 0.2392], ["N", 0.1667, 0.1667, 0.2392], ["N", 0.3333, 0.5, 0.2392], ["N", 0.5, 0.8333, 0.2392], ["N", 0.5, 0.3333, 0.2392], ["N", 0.6667, 0.6667, 0.2392], ["N", 0.8333, 1.0, 0.2392], ["N", 0.6667, 0.1667, 0.2392], ["N", 0.8333, 0.5, 0.2392], ["N", 0.0, 0.8333, 0.2392], ["N", 1.0, 0.3333, 0.2392], ["H", 0.3333, 1.0, 0.2613], ["H", 0.1667, 0.1667, 0.2613], ["H", 0.3333, 0.5, 0.2613], ["H", 0.5, 0.8333, 0.2613], ["H", 0.6667, 0.6667, 0.2613], ["H", 0.6667, 0.1667, 0.2613], ["H", 0.8333, 0.5, 0.2613], ["H", 0.0, 0.8333, 0.2613], ["H", 1.0, 0.3333, 0.2613], ["N", 0.384, 0.7297, 0.7964], ["N", 0.7321, 0.2888, 0.7428], ["Al", 0.7954, 0.4488, 0.9462], ["N", 0.1023, 0.0501, 0.8064], ["Zr", 0.5822, 0.6165, 0.8595], ["Al", 0.0536, 0.3175, 0.8193], ["O", 0.6271, 0.8169, 0.8604], ["O", 0.0304, 0.3263, 0.6974], ["N", 0.4011, 0.2349, 0.8012], ["O", 0.5603, 0.9595, 0.8978], ["Al", 0.3377, 0.5228, 0.6646], ["Al", 0.9102, 0.9938, 0.7905], ["Al", 0.6946, 0.7192, 0.7936], ["O", 0.481, 0.257, 0.6948], ["O", 0.8162, 0.6281, 0.9585], ["Al", 0.3804, 0.5431, 0.798], ["O", 0.2406, 0.2457, 0.8591], ["Zr", 0.1462, 0.6415, 0.931], ["Zr", 0.3997, 0.7441, 0.8848], ["Al", 0.703, 0.9863, 0.8758], ["N", 0.126, 0.9236, 0.8682], ["Al", 0.9764, 0.7835, 0.9439], ["O", 0.6817, 0.3547, 0.9155], ["Al", 0.2962, 0.6583, 0.7602], ["Al", 0.031, 0.9782, 0.7246], ["Al", 0.909, 0.3088, 0.8746], ["O", 0.874, 0.6917, 0.8522], ["Al", 0.6497, 0.3615, 0.7148], ["N", 0.6913, 0.5406, 0.699], ["O", 0.3807, 0.5569, 0.8604], ["O", 0.877, 0.8165, 0.8001], ["N", 0.4046, 0.0716, 0.7447], ["Zr", 0.4893, 0.179, 0.9368], ["Al", 0.2489, 0.222, 0.8205], ["O", 0.9754, 0.94, 0.9605], ["O", 0.1151, 0.5859, 0.7579], ["Zr", 0.8835, 0.5194, 0.8277], ["O", 0.3174, 0.1945, 0.6483], ["Al", 0.5547, 0.3967, 0.8158], ["O", 0.6067, 0.7411, 0.7123], ["N", 0.7637, 0.075, 0.7012], ["O", 0.1116, 0.1178, 0.9137], ["O", 0.8499, 0.6699, 0.6508], ["Al", 0.2954, 0.9338, 0.8796], ["N", 0.2323, 0.5596, 0.9037], ["O", 0.3035, 0.7839, 0.736], ["Zr", 0.2344, 0.0432, 0.7735], ["Zr", 0.8949, 0.5655, 0.6839], ["Al", 0.3356, 0.1507, 0.7181], ["O", 0.2107, 0.8832, 0.6479], ["Zr", 0.1797, 0.3435, 0.7316], ["O", 0.8903, 0.9827, 0.7513], ["Zr", 0.7106, 0.7143, 0.6769], ["Al", 0.449, 0.9445, 0.7287], ["Al", 0.5623, 0.9036, 0.7857], ["O", 0.9826, 0.3107, 0.7486], ["Al", 0.7442, 0.9241, 0.725], ["O", 0.3098, 0.382, 0.9116], ["Al", 0.8779, 0.0171, 0.6677], ["N", 0.8793, 0.9019, 0.6976], ["N", 0.8356, 0.1335, 0.9587], ["O", 0.1002, 0.6723, 0.8329], ["Al", 0.8558, 0.2557, 0.7172], ["N", 0.966, 0.4652, 0.9569], ["O", 0.2834, 0.8181, 0.9069], ["O", 0.6996, 0.8799, 0.7956], ["O", 0.2288, 0.3746, 0.8093], ["O", 0.6782, 0.5835, 0.8963], ["Zr", 0.6487, 0.6559, 0.9368], ["N", 0.3509, 0.5232, 0.7568], ["O", 0.025, 0.0171, 0.647], ["O", 0.4316, 0.9207, 0.6892], ["N", 0.5116, 0.0285, 0.9573], ["O", 0.9346, 0.6314, 0.7893], ["O", 0.1374, 0.314, 0.9588], ["O", 0.072, 0.3539, 0.8574], ["N", 0.0697, 0.8605, 0.7483], ["O", 0.9868, 0.6682, 0.9125], ["Al", 0.7822, 0.178, 0.8165], ["N", 0.6957, 0.8871, 0.6512], ["O", 0.7963, 0.3608, 0.6919], ["Al", 0.8961, 0.7117, 0.7599], ["O", 0.7765, 0.1475, 0.856], ["O", 0.8069, 0.0025, 0.9059], ["O", 0.6194, 0.0799, 0.7983], ["N", 0.345, 0.4288, 0.6987], ["N", 0.9262, 0.3691, 0.8099], ["O", 0.5814, 0.9246, 0.7471], ["N", 0.5515, 0.5698, 0.8128], ["Al", 0.0142, 0.3464, 0.6607], ["Zr", 0.6543, 0.9828, 0.9393], ["Al", 0.9659, 0.7701, 0.8849], ["O", 0.904, 0.8343, 0.9134], ["Al", 0.9714, 0.3039, 0.9455], ["O", 0.2976, 0.6338, 0.9591], ["O", 0.3609, 0.8606, 0.8528], ["O", 0.5907, 0.4217, 0.8538], ["Zr", 0.0512, 0.8471, 0.8237], ["N", 0.5913, 0.1524, 0.641], ["O", 0.9545, 0.3004, 0.9089], ["Al", 0.1813, 0.0249, 0.6604], ["O", 0.7144, 0.6658, 0.7587], ["O", 0.1154, 0.6987, 0.694], ["N", 0.334, 0.1855, 0.9574], ["O", 0.5387, 0.3725, 0.7447], ["Zr", 0.6269, 0.0283, 0.6681], ["O", 0.3217, 0.6771, 0.6534], ["N", 0.7058, 0.3911, 0.8006], ["Al", 0.2309, 0.4114, 0.8791], ["Al", 0.9399, 0.0024, 0.9268], ["Al", 0.1144, 0.7222, 0.7337], ["Al", 0.2682, 0.7909, 0.6724], ["Zr", 0.9073, 0.4361, 0.7666], ["O", 0.2362, 0.8963, 0.8021], ["O", 0.1237, 0.7905, 0.9605], ["O", 0.5096, 0.6879, 0.9133], ["Zr", 0.5716, 0.2295, 0.7731], ["O", 0.8901, 0.1757, 0.6472], ["O", 0.3635, 0.1054, 0.8952], ["O", 0.8389, 0.4217, 0.8684], ["O", 0.6485, 0.3296, 0.9659], ["O", 0.6707, 0.8284, 0.9606], ["Al", 0.274, 0.7765, 0.8197], ["N", 0.4841, 0.5177, 0.9576], ["O", 0.9822, 0.4826, 0.6494], ["Zr", 0.53, 0.5436, 0.7315], ["O", 0.1899, 0.0222, 0.6973], ["N", 0.4959, 0.5203, 0.6503], ["O", 0.9173, 0.5962, 0.7323], ["O", 0.9192, 0.1385, 0.8095], ["Al", 0.2068, 0.1083, 0.883], ["Al", 0.2337, 0.2499, 0.9384], ["Al", 0.3543, 0.5431, 0.9335], ["O", 0.1808, 0.3914, 0.6461], ["Al", 0.4285, 0.3524, 0.6716], ["Al", 0.6996, 0.4409, 0.8833], ["N", 0.1925, 0.1676, 0.7395]]}, "definitions": "The barrier for holes is the channel's valence edge less the insulator's, and that for electrons is the insulator's conduction edge less the channel's. By our own rule, the glass's valence edge passes over one filled level for every 20 anions, which in oxides usually puts it 0.2 to 0.7 eV under the highest, and with nitrogen can put it further. Its conduction edge passes over up to as many empty levels that are spread over fewer than ten atoms.", "run_times": ["r²SCAN and HSE06 on the channel's crystal (4 atoms): 11 s on 16 vCPUs (Intel Xeon).", "melt, quench and vibrations of the glass with PET-MAD, 6 runs (122 atoms): 2,554 to 2,665 s each on 4 vCPUs (AMD EPYC).", "r²SCAN relaxation of the glass in the DFT code, 6 runs (122 atoms): 115 to 336 s each on 16 vCPUs (AMD EPYC, Intel Xeon).", "levels of the glass in the DFT code, once with HSE06 and twice with dielectric-dependent PBE0, 6 runs (122 atoms): 195 to 319 s each on 16 vCPUs (AMD EPYC, Intel Xeon).", "melt and quench of the insulator on the channel with PET-MAD, 10 runs (305 atoms): 1,423 to 2,037 s each on 16 vCPUs (AMD EPYC).", "r²SCAN relaxation of the stack in the DFT code, 10 runs (395 atoms): 333 to 900 s each on 16 vCPUs (AMD EPYC, Intel Xeon)."]}